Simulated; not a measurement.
{"material": "TiNi on AlN(000-1)", "family": "contacts to nitride semiconductors", "design": {"semiconductor": "AlN", "face": "(000-1)", "contact": "TiNi"}, "name": "TiNi on AlN(000-1)", "semiconductor": "AlN", "semiconductor_face": "(000-1)", "contact": "TiNi", "contact_structure": "relaxed from COD 9010010", "contact_space_group": "P2_1/m", "spin": "none, so any magnetic order is left out", "terminating_element": null, "segregated_element": null, "method": "Periodic cells of alternating semiconductor and contact, each with two interfaces and its own orientation of the contact, which takes the strain. The learned potential PET-MAD chose each cell's endings and arrangement. Our DFT code then relaxed all but the semiconductor's middle in r²SCAN (PAW, 480 eV). A barrier joins r²SCAN's Fermi level to the bulk's HSE06 band edges through the electrostatic potential in that middle, with spin–orbit coupling in the valence edge. It is the named face's, and the interface energy is the mean of that face's and the opposite one's. The interface energy is against the bulk semiconductor and the strained contact, whose strain energy is the learned potential's, at the chemical potentials given, which are in the middle of any range that is left free, and against the pure element for any added atoms. That with no reservoir has each cell at the potentials that favour it least, of those that the two crystals allow. A relaxation has settled once its forces are under 0.12 eV/Å and the next step promises under 0.03 eV, or once they are under 0.35 eV/Å and two steps have gained under 0.03 eV.", "check_against_measurements": {"summary": "This method failed its comparison with measurements on such contacts. Against published electron barriers of 13 contacts on GaN and AlN, it was 1.16 eV off (root mean square), though studies of n-type and p-type layers differ by more than that among themselves. Within one study, the difference between two contacts was 1.00 eV off, which is worse than the 0.42 eV of predicting none. AlGaN₂, BN, most compounds and interface energies are unchecked. That comparison came before the search was made to favour stoichiometric faces, and a rerun of most of its cases was still worse than predicting none. The calculated gaps of GaN and AlN are 3.15 and 5.61 eV, against a measured 3.43 (Liu et al., MRS Proceedings) and 6.02 (Physical Review B 82, 075208, 2010). So these values are this method's, and aren't known to be a real contact's.", "properties": {}}, "notes": ["on this polar face the barrier is rough, as the potential's slope in the semiconductor's middle is followed in a straight line to the face", "every interface is clean and at 0 K; the search lets the outer 3 to 4 Å of each crystal mix, which for a reactive metal can take up most or all of the contact, as that may be only 11 Å thick", "the search is short and can miss the lowest arrangement, and the barriers have no image lowering or band bending", "the k-mesh is shifted to leave out the zone's centre, so states at a band's very edge aren't sampled; a negative barrier means that the Fermi level lies in the band, and its size is rough", "VASP supplied the band edges' small steps from the k-mesh to the true extrema, and the spin–orbit shift", "in choosing the cells, any more or less N than a stoichiometric face has was priced at whichever end of the semiconductor's range of chemical potentials favours it least", "the search could add or remove outer atoms, so the element that meets the contact needn't be the one that usually ends this face"], "caution": "Some of these results are doubtful; see the notes after them.", "electron_barrier_eV": 2.11, "hole_barrier_eV": 3.5, "hse06_band_gap_eV": 5.61, "interface_energy_J_per_m2": 1.91, "interface_energy_with_no_reservoir_J_per_m2": 1.95, "values_are": "means over the cells", "cells_without_a_result": 0, "barrier_standard_error_eV": 0.14, "barrier_standard_error_is": "from the 0.27 eV by which such a contact's cells usually scatter", "chemical_potentials_against_the_elements_eV": {"Al": -1.63, "N": -1.63, "Ti": -0.41, "Ni": -0.41}, "cells": [{"contact_face": "(010)", "contact_strains_percent": [1.5, -3.2], "area_angstrom2": 66.8, "formula": "Al72N72Ni41Ti40", "electron_barrier_eV": 2.23, "hole_barrier_eV": 3.38, "interface_energy_J_per_m2": 2.04, "rough_electron_barrier_at_the_opposite_face_eV": 2.79, "k_mesh": [4, 4, 1], "largest_force_eV_per_angstrom": 0.108, "relaxation_settled": true, "thickest_mixed_layer_angstrom": 0.0, "contact_atoms": 81, "contact_atoms_over_3.6_angstrom_from_the_semiconductors": 60, "structure_from_the_learned_potential": {"lattice_angstrom": [[-3.106, 5.38, 0.0], [-7.765, -8.069, 0.0], [3.388, 3.286, 38.818]], "species": ["Ti", "Ni", "Ni", "Ti", "Ni", "Ti", "Ni", "Ti", "Ni", "Ti", "Ti", "Ti", "Ni", "Ti", "Ti", "Ni", "Ti", "Ni", "Ni", "Ni", "Ni", "Al", "Al", "Al", "Al", "Al", "Al", "Al", "Al", "N", "N", "N", "N", "N", "N", "N", "N", "Al", "Al", "Al", "Al", "Al", "Al", "Al", "Al", "N", "N", "N", "N", "N", "N", "N", "N", "Al", "Al", "Al", "Al", "Al", "Al", "Al", "Al", "N", "N", "N", "N", "N", "N", "N", "N", "Al", "Al", "Al", "Al", "Al", "Al", "Al", "Al", "N", "N", "N", "N", "N", "N", "N", "N", "Al", "Al", "Al", "Al", "Al", "Al", "Al", "Al", "N", "N", "N", "N", "N", "N", "N", "N", "Al", "Al", "Al", "Al", "Al", "Al", "Al", "Al", "N", "N", "N", "N", "N", "N", "N", "N", "Al", "Al", "Al", "Al", "Al", "Al", "Al", "Al", "N", "N", "N", "N", "N", "N", "N", "N", "Al", "Al", "Al", "Al", "Al", "Al", "Al", "Al", "N", "N", "N", "N", "N", "N", "N", "N", "Al", "Al", "Al", "Al", "Al", "Al", "Al", "Al", "N", "N", "N", "N", "N", "N", "N", "N", "Ti", "Ti", "Ni", "Ni", "Ni", "Ni", "Ti", "Ni", "Ti", "Ti", "Ni", "Ni", "Ti", "Ti", "Ni", "Ti", "Ti", "Ti", "Ni", "Ni", "Ti", "Ti", "Ti", "Ti", "Ti", "Ni", "Ni", "Ni", "Ni", "Ni", "Ni", "Ni", "Ni", "Ni", "Ni", "Ti", "Ti", "Ti", "Ti", "Ti", "Ti", "Ti", "Ti", "Ti", "Ti", "Ni", "Ni", "Ni", "Ni", "Ni", "Ni", "Ni", "Ni", "Ni", "Ni", "Ti", "Ti", "Ti", "Ti", "Ti"], "cartesian_positions_angstrom": [[-4.104, 3.164, -15.108], [-0.1, 0.168, -14.769], [-3.409, 0.864, -14.656], [-9.032, -5.596, -14.697], [-8.375, -3.051, -14.635], [-6.258, -5.984, -14.62], [-6.007, 1.332, -14.573], [-6.656, -1.129, -14.491], [-5.689, -3.486, -14.479], [-3.854, -1.752, -14.411], [-10.052, -3.571, -12.833], [-1.834, -0.125, -13.013], [-4.778, 2.784, -12.881], [-7.335, -4.084, -12.642], [-4.668, 0.463, -12.541], [-2.518, 2.127, -12.613], [-4.449, -4.347, -12.517], [-8.419, -1.498, -12.504], [-7.794, -6.559, -12.548], [-5.992, -1.793, -12.252], [-3.532, -1.665, -11.893], [-6.22, -5.485, -10.347], [-1.545, 2.657, -10.366], [-4.626, 2.719, -10.393], [-6.207, -0.096, -10.243], [-7.788, -2.632, -10.233], [-7.773, -7.98, -10.245], [-4.724, -2.694, -10.142], [-3.065, 0.018, -10.194], [-7.745, -4.474, -9.774], [-4.662, -4.525, -9.748], [-3.086, 3.63, -9.728], [-4.667, 0.901, -9.744], [-3.098, -1.812, -9.67], [-1.557, 0.921, -9.599], [-9.322, -1.798, -9.564], [-6.242, -1.819, -9.538], [-7.763, -4.481, -7.79], [-4.665, -4.503, -7.764], [-3.095, 3.6, -7.791], [-4.664, 0.906, -7.778], [-3.094, -1.799, -7.743], [-1.552, 0.908, -7.713], [-9.324, -1.797, -7.69], [-6.221, -1.803, -7.663], [-6.217, -5.367, -7.181], [-9.312, -5.361, -7.19], [-4.642, 2.69, -7.202], [-4.645, -2.711, -7.188], [-3.122, -0.001, -7.192], [-6.211, 0.012, -7.184], [-0.011, -0.007, -7.156], [-7.772, -2.71, -7.15], [-7.769, -2.702, -5.248], [-6.21, 0.008, -5.262], [-4.648, 2.691, -5.276], [-6.217, -5.374, -5.263], [-4.649, -2.698, -5.264], [-3.112, 0.001, -5.27], [-9.316, -5.371, -5.271], [-0.005, -0.006, -5.255], [-9.32, -1.791, -4.688], [-4.66, -4.486, -4.686], [-3.1, -1.795, -4.696], [-7.766, -4.488, -4.676], [-6.206, -1.794, -4.699], [-4.66, 0.9, -4.69], [-3.105, 3.583, -4.684], [-1.56, 0.9, -4.695], [-9.318, -1.793, -2.781], [-4.659, -4.483, -2.781], [-3.106, -1.793, -2.781], [-7.765, -4.483, -2.781], [-6.212, -1.793, -2.781], [-4.659, 0.897, -2.781], [-3.106, 3.586, -2.781], [-1.553, 0.897, -2.781], [-7.765, -2.69, -2.193], [-6.212, 0.0, -2.193], [-4.659, 2.69, -2.193], [-6.212, -5.38, -2.193], [-4.659, -2.69, -2.193], [-3.106, 0.0, -2.193], [-9.318, -5.38, -2.193], [0.0, 0.0, -2.193], [-7.765, -2.69, -0.294], [-6.212, 0.0, -0.294], [-4.659, 2.69, -0.294], [-6.212, -5.38, -0.294], [-4.659, -2.69, -0.294], [-3.106, 0.0, -0.294], [-9.318, -5.38, -0.294], [0.0, 0.0, -0.294], [-9.318, -1.793, 0.294], [-4.659, -4.483, 0.294], [-3.106, -1.793, 0.294], [-7.765, -4.483, 0.294], [-6.212, -1.793, 0.294], [-4.659, 0.897, 0.294], [-3.106, 3.586, 0.294], [-1.553, 0.897, 0.294], [-9.318, -1.793, 2.193], [-4.659, -4.483, 2.193], [-3.106, -1.793, 2.193], [-7.765, -4.483, 2.193], [-6.212, -1.793, 2.193], [-4.659, 0.897, 2.193], [-3.106, 3.586, 2.193], [-1.553, 0.897, 2.193], [-7.765, -2.69, 2.781], [-6.212, 0.0, 2.781], [-4.659, 2.69, 2.781], [-6.212, -5.38, 2.781], [-4.659, -2.69, 2.781], [-3.106, 0.0, 2.781], [-9.318, -5.38, 2.781], [0.0, 0.0, 2.781], [-7.765, -2.688, 4.672], [-6.211, -0.002, 4.673], [-4.658, 2.69, 4.668], [-6.208, -5.381, 4.674], [-4.663, -2.691, 4.676], [-3.104, 0.002, 4.664], [-9.314, -5.379, 4.669], [0.002, 0.003, 4.666], [-9.321, -1.797, 5.294], [-4.657, -4.486, 5.286], [-3.105, -1.788, 5.27], [-7.764, -4.482, 5.28], [-6.218, -1.794, 5.294], [-4.655, 0.895, 5.282], [-3.103, 3.591, 5.276], [-1.552, 0.894, 5.287], [-3.108, -1.785, 7.144], [-3.106, 3.596, 7.148], [-7.756, -4.481, 7.158], [-4.66, 0.891, 7.162], [-1.556, 0.891, 7.165], [-4.649, -4.492, 7.174], [-9.322, -1.795, 7.18], [-6.219, -1.786, 7.185], [-4.65, -2.684, 7.752], [-4.655, 2.698, 7.751], [-1.555, 2.688, 7.762], [-6.217, -5.386, 7.784], [-6.195, 0.004, 7.804], [-7.78, -2.699, 7.814], [-3.101, 0.001, 7.807], [-0.011, -0.001, 7.823], [-4.667, 2.722, 9.597], [-4.64, -2.708, 9.61], [-9.328, -5.34, 9.607], [-6.2, -5.359, 9.666], [-3.133, -0.011, 9.684], [-7.77, -2.735, 9.7], [-0.023, -0.018, 9.698], [-6.194, 0.016, 9.711], [-4.654, -4.478, 10.196], [-6.195, -1.81, 10.224], [-7.784, -4.555, 10.302], [-3.082, -1.806, 10.307], [-3.106, 3.552, 10.307], [-4.621, 0.975, 10.312], [-9.356, -1.775, 10.355], [-1.591, 0.953, 10.384], [-3.186, 2.021, 11.946], [-8.137, -6.315, 12.024], [-2.102, -0.288, 12.076], [-4.741, -4.42, 12.141], [-2.643, 4.451, 12.151], [-7.565, -3.924, 12.191], [-5.832, -2.064, 12.189], [-5.041, 0.363, 12.202], [-2.973, -2.663, 12.231], [-8.584, -1.577, 12.271], [-1.912, 1.293, 14.033], [-10.145, -1.963, 14.056], [-3.771, -0.505, 14.104], [-4.112, 4.256, 14.123], [-4.619, 1.833, 14.115], [-6.578, 0.083, 14.147], [-9.097, -4.312, 14.128], [-6.3, -4.804, 14.158], [-4.516, -2.977, 14.163], [-7.264, -2.47, 14.168], [-2.91, -2.721, 16.088], [-5.744, -2.165, 16.187], [-8.544, -1.623, 16.107], [-8.197, -6.469, 16.146], [-3.194, 2.129, 16.135], [-2.233, -0.223, 16.107], [-5.023, 0.308, 16.127], [-4.757, -4.533, 16.15], [-7.589, -3.994, 16.165], [-10.332, -3.457, 16.134], [-4.391, -3.018, 18.122], [-7.338, -2.433, 18.165], [-10.049, -1.922, 18.167], [-1.97, 1.298, 18.141], [-4.73, 1.842, 18.122], [-3.765, -0.533, 18.116], [-6.577, 0.02, 18.159], [-6.286, -4.826, 18.14], [-9.1, -4.278, 18.186], [-4.109, 4.314, 18.122], [-2.88, -2.721, 20.128], [-5.688, -2.184, 20.054], [-8.554, -1.665, 20.286], [-8.236, -6.443, 20.141], [-3.22, 2.146, 20.174], [-2.24, -0.233, 20.172], [-4.957, 0.293, 20.123], [-4.778, -4.538, 20.129], [-7.529, -4.016, 20.154], [-10.424, -3.441, 20.185], [-4.35, -3.014, 22.11], [-7.021, -2.534, 22.088], [-10.322, -1.868, 22.192], [-2.047, 1.314, 22.253], [-4.728, 1.826, 22.181], [-3.777, -0.556, 22.173], [-6.521, -0.012, 22.029], [-6.289, -4.815, 22.23], [-9.131, -4.302, 22.143], [-4.158, 4.284, 22.252]]}, "structure_relaxed_in_r2scan": {"lattice_angstrom": [[-3.106, 5.38, 0.0], [-7.765, -8.069, 0.0], [3.321, 3.328, 38.884]], "species": ["Ti", "Ni", "Ni", "Ti", "Ni", "Ti", "Ni", "Ti", "Ni", "Ti", "Ti", "Ti", "Ni", "Ti", "Ti", "Ni", "Ti", "Ni", "Ni", "Ni", "Ni", "Al", "Al", "Al", "Al", "Al", "Al", "Al", "Al", "N", "N", "N", "N", "N", "N", "N", "N", "Al", "Al", "Al", "Al", "Al", "Al", "Al", "Al", "N", "N", "N", "N", "N", "N", "N", "N", "Al", "Al", "Al", "Al", "Al", "Al", "Al", "Al", "N", "N", "N", "N", "N", "N", "N", "N", "Al", "Al", "Al", "Al", "Al", "Al", "Al", "Al", "N", "N", "N", "N", "N", "N", "N", "N", "Al", "Al", "Al", "Al", "Al", "Al", "Al", "Al", "N", "N", "N", "N", "N", "N", "N", "N", "Al", "Al", "Al", "Al", "Al", "Al", "Al", "Al", "N", "N", "N", "N", "N", "N", "N", "N", "Al", "Al", "Al", "Al", "Al", "Al", "Al", "Al", "N", "N", "N", "N", "N", "N", "N", "N", "Al", "Al", "Al", "Al", "Al", "Al", "Al", "Al", "N", "N", "N", "N", "N", "N", "N", "N", "Al", "Al", "Al", "Al", "Al", "Al", "Al", "Al", "N", "N", "N", "N", "N", "N", "N", "N", "Ti", "Ti", "Ni", "Ni", "Ni", "Ni", "Ti", "Ni", "Ti", "Ti", "Ni", "Ni", "Ti", "Ti", "Ni", "Ti", "Ti", "Ti", "Ni", "Ni", "Ti", "Ti", "Ti", "Ti", "Ti", "Ni", "Ni", "Ni", "Ni", "Ni", "Ni", "Ni", "Ni", "Ni", "Ni", "Ti", "Ti", "Ti", "Ti", "Ti", "Ti", "Ti", "Ti", "Ti", "Ti", "Ni", "Ni", "Ni", "Ni", "Ni", "Ni", "Ni", "Ni", "Ni", "Ni", "Ti", "Ti", "Ti", "Ti", "Ti"], "cartesian_positions_angstrom": [[-4.048, 3.176, -15.003], [-0.277, 0.269, -14.813], [-3.176, 0.813, -14.733], [-9.029, -5.528, -14.777], [-8.389, -3.006, -14.735], [-6.264, -6.02, -14.708], [-5.888, 1.324, -14.661], [-6.617, -1.166, -14.604], [-5.643, -3.501, -14.55], [-3.788, -1.81, -14.411], [-9.995, -3.413, -12.974], [-1.8, -0.034, -12.905], [-4.832, 2.795, -12.836], [-7.249, -3.983, -12.792], [-4.645, 0.434, -12.698], [-2.538, 2.258, -12.686], [-4.371, -4.305, -12.561], [-8.322, -1.5, -12.629], [-7.765, -6.446, -12.617], [-5.905, -1.794, -12.412], [-3.561, -1.626, -11.927], [-6.224, -5.454, -10.39], [-1.554, 2.672, -10.388], [-4.653, 2.688, -10.371], [-6.166, -0.088, -10.27], [-7.778, -2.632, -10.306], [-7.77, -8.003, -10.294], [-4.745, -2.68, -10.171], [-3.108, 0.019, -10.205], [-7.756, -4.476, -9.756], [-4.645, -4.52, -9.776], [-3.102, 3.611, -9.719], [-4.668, 0.906, -9.662], [-3.114, -1.817, -9.647], [-1.563, 0.911, -9.636], [-9.323, -1.789, -9.617], [-6.254, -1.807, -9.542], [-7.764, -4.48, -7.816], [-4.658, -4.502, -7.801], [-3.099, 3.594, -7.805], [-4.664, 0.903, -7.76], [-3.1, -1.802, -7.752], [-1.553, 0.903, -7.75], [-9.322, -1.794, -7.746], [-6.229, -1.801, -7.688], [-6.211, -5.368, -7.189], [-9.312, -5.368, -7.188], [-4.646, 2.694, -7.175], [-4.654, -2.713, -7.177], [-3.113, -0.004, -7.173], [-6.218, 0.009, -7.163], [-0.005, -0.003, -7.166], [-7.78, -2.708, -7.149], [-7.774, -2.701, -5.262], [-6.216, 0.006, -5.264], [-4.651, 2.692, -5.275], [-6.215, -5.375, -5.281], [-4.655, -2.7, -5.271], [-3.108, -0.0, -5.272], [-9.316, -5.375, -5.284], [-0.004, -0.003, -5.273], [-9.322, -1.79, -4.681], [-4.663, -4.486, -4.675], [-3.106, -1.796, -4.683], [-7.766, -4.489, -4.674], [-6.211, -1.796, -4.687], [-4.661, 0.898, -4.679], [-3.103, 3.586, -4.677], [-1.557, 0.899, -4.684], [-9.318, -1.793, -2.781], [-4.659, -4.483, -2.781], [-3.106, -1.793, -2.781], [-7.765, -4.483, -2.781], [-6.212, -1.793, -2.781], [-4.659, 0.897, -2.781], [-3.106, 3.586, -2.781], [-1.553, 0.897, -2.781], [-7.765, -2.69, -2.193], [-6.212, 0.0, -2.193], [-4.659, 2.69, -2.193], [-6.212, -5.38, -2.193], [-4.659, -2.69, -2.193], [-3.106, 0.0, -2.193], [-9.318, -5.38, -2.193], [0.0, 0.0, -2.193], [-7.765, -2.69, -0.294], [-6.212, 0.0, -0.294], [-4.659, 2.69, -0.294], [-6.212, -5.38, -0.294], [-4.659, -2.69, -0.294], [-3.106, 0.0, -0.294], [-9.318, -5.38, -0.294], [0.0, 0.0, -0.294], [-9.318, -1.793, 0.294], [-4.659, -4.483, 0.294], [-3.106, -1.793, 0.294], [-7.765, -4.483, 0.294], [-6.212, -1.793, 0.294], [-4.659, 0.897, 0.294], [-3.106, 3.586, 0.294], [-1.553, 0.897, 0.294], [-9.318, -1.793, 2.193], [-4.659, -4.483, 2.193], [-3.106, -1.793, 2.193], [-7.765, -4.483, 2.193], [-6.212, -1.793, 2.193], [-4.659, 0.897, 2.193], [-3.106, 3.586, 2.193], [-1.553, 0.897, 2.193], [-7.765, -2.69, 2.781], [-6.212, 0.0, 2.781], [-4.659, 2.69, 2.781], [-6.212, -5.38, 2.781], [-4.659, -2.69, 2.781], [-3.106, 0.0, 2.781], [-9.318, -5.38, 2.781], [0.0, 0.0, 2.781], [-7.767, -2.693, 4.68], [-6.21, -0.008, 4.681], [-4.656, 2.684, 4.679], [-6.209, -5.387, 4.685], [-4.662, -2.698, 4.686], [-3.103, -0.004, 4.672], [-9.315, -5.384, 4.679], [0.002, -0.001, 4.674], [-9.323, -1.804, 5.285], [-4.656, -4.495, 5.272], [-3.103, -1.794, 5.26], [-7.766, -4.487, 5.271], [-6.219, -1.801, 5.276], [-4.651, 0.888, 5.27], [-3.102, 3.589, 5.268], [-1.551, 0.89, 5.28], [-3.105, -1.795, 7.152], [-3.105, 3.592, 7.157], [-7.758, -4.487, 7.166], [-4.649, 0.874, 7.169], [-1.555, 0.882, 7.177], [-4.647, -4.503, 7.178], [-9.323, -1.805, 7.191], [-6.216, -1.799, 7.184], [-4.648, -2.696, 7.716], [-4.648, 2.684, 7.719], [-1.558, 2.682, 7.748], [-6.22, -5.392, 7.754], [-6.191, -0.009, 7.766], [-7.775, -2.705, 7.791], [-3.092, -0.013, 7.795], [-0.011, -0.008, 7.818], [-4.661, 2.69, 9.583], [-4.638, -2.74, 9.599], [-9.339, -5.342, 9.615], [-6.203, -5.364, 9.659], [-3.12, -0.045, 9.714], [-7.76, -2.732, 9.708], [-0.025, -0.02, 9.733], [-6.185, 0.002, 9.7], [-4.651, -4.505, 10.126], [-6.172, -1.82, 10.184], [-7.789, -4.552, 10.266], [-3.092, -1.859, 10.23], [-3.122, 3.55, 10.291], [-4.616, 0.94, 10.25], [-9.341, -1.767, 10.304], [-1.596, 0.95, 10.371], [-3.179, 1.99, 11.934], [-8.149, -6.273, 12.025], [-2.054, -0.189, 12.249], [-4.744, -4.367, 12.105], [-2.669, 4.417, 12.204], [-7.601, -3.89, 12.167], [-5.898, -2.051, 12.145], [-5.102, 0.466, 12.203], [-3.003, -2.529, 12.178], [-8.664, -1.625, 12.236], [-1.911, 1.376, 14.146], [-10.161, -1.892, 14.108], [-3.778, -0.396, 14.112], [-4.096, 4.307, 14.193], [-4.69, 1.932, 14.131], [-6.598, 0.129, 14.115], [-9.083, -4.285, 14.149], [-6.29, -4.746, 14.115], [-4.496, -2.892, 14.132], [-7.293, -2.409, 14.166], [-2.957, -2.678, 16.122], [-5.764, -2.122, 16.139], [-8.556, -1.613, 16.114], [-8.222, -6.463, 16.192], [-3.244, 2.144, 16.183], [-2.281, -0.197, 16.153], [-5.071, 0.354, 16.135], [-4.789, -4.492, 16.133], [-7.558, -3.981, 16.154], [-10.35, -3.44, 16.158], [-4.454, -2.938, 18.134], [-7.284, -2.39, 18.148], [-10.026, -1.884, 18.168], [-1.975, 1.359, 18.164], [-4.77, 1.904, 18.147], [-3.792, -0.453, 18.143], [-6.594, 0.09, 18.133], [-6.282, -4.774, 18.166], [-9.074, -4.218, 18.162], [-4.105, 4.382, 18.156], [-2.932, -2.678, 20.149], [-5.737, -2.146, 20.105], [-8.56, -1.631, 20.23], [-8.24, -6.465, 20.148], [-3.25, 2.154, 20.173], [-2.277, -0.207, 20.17], [-5.05, 0.343, 20.151], [-4.757, -4.514, 20.14], [-7.588, -3.984, 20.149], [-10.384, -3.438, 20.198], [-4.414, -2.934, 22.118], [-7.169, -2.461, 22.101], [-10.215, -1.834, 22.202], [-1.993, 1.338, 22.232], [-4.736, 1.915, 22.19], [-3.783, -0.452, 22.161], [-6.558, 0.083, 22.098], [-6.293, -4.754, 22.125], [-9.11, -4.286, 22.204], [-4.124, 4.389, 22.231]]}}, {"contact_face": "(110)", "contact_strains_percent": [-1.6, -4.8], "area_angstrom2": 66.8, "formula": "Al72N72Ni35Ti36", "electron_barrier_eV": 2.28, "hole_barrier_eV": 3.32, "interface_energy_J_per_m2": 1.87, "rough_electron_barrier_at_the_opposite_face_eV": 2.61, "k_mesh": [4, 4, 1], "largest_force_eV_per_angstrom": 0.058, "relaxation_settled": true, "thickest_mixed_layer_angstrom": 2.1, "contact_atoms": 71, "contact_atoms_over_3.6_angstrom_from_the_semiconductors": 45, "structure_from_the_learned_potential": {"lattice_angstrom": [[-3.106, 5.38, 0.0], [-7.765, -8.069, 0.0], [-3.595, -2.875, 37.007]], "species": ["Ni", "Ni", "Ni", "Ti", "Ti", "Ti", "Ti", "Ti", "Ti", "Ni", "Ni", "Ni", "Ti", "Ti", "Ti", "Ni", "Ni", "Ni", "Ti", "Al", "Ni", "Ti", "Ni", "Ni", "Ti", "Al", "Al", "Al", "Al", "Al", "Al", "Al", "N", "N", "N", "N", "N", "N", "N", "N", "Al", "Al", "Al", "Al", "Al", "Al", "Al", "Al", "N", "N", "N", "N", "N", "N", "N", "N", "Al", "Al", "Al", "Al", "Al", "Al", "Al", "Al", "N", "N", "N", "N", "N", "N", "N", "N", "Al", "Al", "Al", "Al", "Al", "Al", "Al", "Al", "N", "N", "N", "N", "N", "N", "N", "N", "Al", "Al", "Al", "Al", "Al", "Al", "Al", "Al", "N", "N", "N", "N", "N", "N", "N", "N", "Al", "Al", "Al", "Al", "Al", "Al", "Al", "Al", "N", "N", "N", "N", "N", "N", "N", "N", "Al", "Al", "Al", "Al", "Al", "Al", "Al", "Al", "N", "N", "N", "N", "N", "N", "N", "N", "Al", "Al", "Al", "Al", "Al", "Al", "Al", "Al", "N", "N", "N", "N", "N", "N", "N", "N", "Al", "Al", "Al", "Al", "Al", "Al", "Al", "Al", "N", "N", "N", "N", "N", "N", "N", "N", "Ti", "Ti", "Ti", "Ti", "Ni", "Ti", "Ti", "Ni", "Ni", "Ni", "Ni", "Ni", "Ni", "Ni", "Ti", "Ti", "Ti", "Ti", "Ni", "Ti", "Ti", "Ni", "Ni", "Ni", "Ni", "Ni", "Ti", "Ti", "Ti", "Ti", "Ti", "Ti", "Ni", "Ni", "Ni", "Ni", "Ni", "Ni", "Ti", "Ti", "Ti", "Ti", "Ti", "Ti", "Ni", "Ni", "Ni"], "cartesian_positions_angstrom": [[-6.08, 0.683, -15.738], [-1.386, -0.211, -15.765], [-7.63, -3.84, -15.624], [-3.665, 0.657, -15.406], [-5.26, -3.883, -15.242], [-9.884, -2.93, -15.225], [-2.834, -2.275, -14.918], [-9.003, -5.883, -14.821], [-7.391, -1.451, -14.684], [-5.013, -1.28, -14.727], [-3.498, 3.119, -14.746], [-6.55, -5.856, -14.534], [-5.69, 0.752, -13.277], [-1.293, -0.382, -13.189], [-7.394, -3.923, -13.033], [-4.66, -2.801, -12.991], [-9.819, -4.117, -12.81], [-3.754, -0.542, -12.72], [-3.223, 1.875, -12.681], [-5.03, -5.012, -12.586], [-8.432, -6.172, -12.495], [-9.372, -1.844, -12.422], [-6.596, -1.475, -12.332], [-2.356, -2.446, -12.385], [-4.602, -2.673, -10.467], [-6.169, 0.015, -10.322], [-0.077, -0.038, -10.318], [-3.125, -0.029, -10.315], [-7.721, -2.68, -10.306], [-9.304, -5.349, -10.302], [-6.262, -5.345, -10.271], [-4.652, 2.663, -10.163], [-9.335, -1.804, -9.8], [-4.64, -4.472, -9.683], [-1.592, 0.891, -9.669], [-6.172, -1.783, -9.684], [-7.77, -4.445, -9.656], [-3.104, 3.575, -9.644], [-4.651, 0.869, -9.62], [-3.107, -1.795, -9.595], [-9.325, -1.797, -7.798], [-1.567, 0.895, -7.754], [-4.649, -4.473, -7.743], [-7.771, -4.476, -7.747], [-6.199, -1.789, -7.738], [-3.101, 3.583, -7.737], [-4.651, 0.885, -7.722], [-3.113, -1.793, -7.688], [-6.209, -5.386, -7.217], [-7.769, -2.675, -7.208], [-7.761, -8.063, -7.201], [-9.313, -5.382, -7.177], [-6.215, -0.002, -7.174], [-4.656, 2.685, -7.166], [-4.667, -2.695, -7.156], [-3.102, -0.002, -7.148], [-7.768, -2.684, -5.276], [-6.213, -0.001, -5.258], [-4.655, 2.688, -5.255], [-6.211, -5.384, -5.281], [-4.663, -2.693, -5.247], [-3.101, 0.002, -5.247], [-9.314, -5.38, -5.266], [0.003, 0.004, -5.274], [-9.318, -1.792, -4.695], [-4.664, -4.489, -4.69], [-3.106, -1.797, -4.684], [-7.76, -4.48, -4.701], [-6.217, -1.794, -4.688], [-4.661, 0.895, -4.684], [-3.103, 3.589, -4.692], [-1.547, 0.898, -4.686], [-9.318, -1.793, -2.781], [-4.659, -4.483, -2.781], [-3.106, -1.793, -2.781], [-7.765, -4.483, -2.781], [-6.212, -1.793, -2.781], [-4.659, 0.897, -2.781], [-3.106, 3.586, -2.781], [-1.553, 0.897, -2.781], [-7.765, -2.69, -2.193], [-6.212, 0.0, -2.193], [-4.659, 2.69, -2.193], [-6.212, -5.38, -2.193], [-4.659, -2.69, -2.193], [-3.106, 0.0, -2.193], [-9.318, -5.38, -2.193], [0.0, 0.0, -2.193], [-7.765, -2.69, -0.294], [-6.212, 0.0, -0.294], [-4.659, 2.69, -0.294], [-6.212, -5.38, -0.294], [-4.659, -2.69, -0.294], [-3.106, 0.0, -0.294], [-9.318, -5.38, -0.294], [0.0, 0.0, -0.294], [-9.318, -1.793, 0.294], [-4.659, -4.483, 0.294], [-3.106, -1.793, 0.294], [-7.765, -4.483, 0.294], [-6.212, -1.793, 0.294], [-4.659, 0.897, 0.294], [-3.106, 3.586, 0.294], [-1.553, 0.897, 0.294], [-9.318, -1.793, 2.193], [-4.659, -4.483, 2.193], [-3.106, -1.793, 2.193], [-7.765, -4.483, 2.193], [-6.212, -1.793, 2.193], [-4.659, 0.897, 2.193], [-3.106, 3.586, 2.193], [-1.553, 0.897, 2.193], [-7.765, -2.69, 2.781], [-6.212, 0.0, 2.781], [-4.659, 2.69, 2.781], [-6.212, -5.38, 2.781], [-4.659, -2.69, 2.781], [-3.106, 0.0, 2.781], [-9.318, -5.38, 2.781], [0.0, 0.0, 2.781], [-7.764, -2.695, 4.667], [-6.204, 0.004, 4.662], [-4.657, 2.695, 4.678], [-6.212, -5.385, 4.666], [-4.651, -2.683, 4.666], [-3.102, 0.001, 4.677], [-9.325, -5.38, 4.679], [-0.004, -0.005, 4.674], [-9.32, -1.802, 5.276], [-4.654, -4.481, 5.254], [-3.102, -1.79, 5.304], [-7.766, -4.49, 5.275], [-6.209, -1.789, 5.263], [-4.655, 0.902, 5.288], [-3.113, 3.588, 5.313], [-1.553, 0.894, 5.294], [-4.65, -4.475, 7.117], [-7.764, -4.503, 7.152], [-9.318, -1.812, 7.154], [-6.206, -1.787, 7.132], [-1.554, 0.898, 7.18], [-4.653, 0.911, 7.172], [-3.101, -1.788, 7.199], [-3.128, 3.59, 7.216], [-6.182, -5.39, 7.727], [-7.745, -2.701, 7.738], [-1.561, 2.688, 7.787], [-6.214, 0.008, 7.761], [-3.11, 0.017, 7.814], [-4.672, -2.697, 7.762], [-7.766, -8.052, 7.834], [-4.676, 2.674, 7.857], [-6.122, -5.402, 9.576], [-7.686, -2.735, 9.586], [-6.254, 0.024, 9.618], [-9.346, -5.373, 9.66], [-3.116, 0.015, 9.697], [-4.691, -2.703, 9.628], [-7.748, -8.025, 9.737], [-4.728, 2.652, 9.78], [-7.708, -4.545, 10.152], [-9.213, -1.794, 10.263], [-3.129, 3.596, 10.258], [-1.575, 0.936, 10.386], [-3.198, -1.774, 10.25], [-6.206, -1.755, 10.297], [-4.655, -4.467, 10.314], [-4.711, 0.813, 10.438], [-5.042, -0.906, 11.882], [-8.34, -1.942, 12.134], [-7.507, -5.223, 12.018], [-3.375, 3.722, 12.205], [-2.81, -1.687, 12.188], [-2.01, 0.689, 12.43], [-4.316, -4.202, 12.362], [-4.786, 1.454, 12.656], [-7.51, -7.488, 13.264], [-6.517, -3.367, 13.141], [-9.036, -4.007, 13.17], [-2.852, 2.353, 14.154], [-4.455, -2.093, 13.973], [-8.87, -0.387, 13.871], [-6.554, -1.035, 14.438], [-5.136, 3.363, 14.495], [-8.139, -5.563, 14.806], [-4.089, 0.371, 14.882], [-6.397, 1.316, 14.84], [-5.748, -3.846, 15.321], [-10.368, -3.375, 15.377], [-1.667, 0.387, 15.069], [-8.136, -2.745, 14.965], [-6.66, -2.027, 16.853], [-5.004, 2.293, 16.734], [-8.156, -6.696, 16.966], [-8.907, -1.07, 16.686], [-4.163, -2.022, 16.678], [-2.596, 2.249, 16.806], [-6.336, 0.378, 17.242], [-1.707, -0.682, 17.393], [-7.94, -4.108, 17.328], [-5.492, -4.084, 17.76], [-3.938, 0.264, 17.764], [-10.192, -3.342, 17.879], [-8.188, -2.169, 19.003], [-6.596, 2.325, 18.975], [-1.982, 1.322, 19.119], [-7.304, -6.515, 19.228], [-5.712, -1.963, 19.145], [-4.173, 2.42, 19.214], [-7.794, 0.178, 19.799], [-3.138, -0.742, 19.938], [-9.348, -4.344, 19.914], [-6.923, -4.109, 19.913], [-5.38, 0.38, 19.979], [-3.844, 4.761, 20.082]]}, "structure_relaxed_in_r2scan": {"lattice_angstrom": [[-3.106, 5.38, 0.0], [-7.765, -8.069, 0.0], [-3.622, -2.909, 37.0]], "species": ["Ni", "Ni", "Ni", "Ti", "Ti", "Ti", "Ti", "Ti", "Ti", "Ni", "Ni", "Ni", "Ti", "Ti", "Ti", "Ni", "Ni", "Ni", "Ti", "Al", "Ni", "Ti", "Ni", "Ni", "Ti", "Al", "Al", "Al", "Al", "Al", "Al", "Al", "N", "N", "N", "N", "N", "N", "N", "N", "Al", "Al", "Al", "Al", "Al", "Al", "Al", "Al", "N", "N", "N", "N", "N", "N", "N", "N", "Al", "Al", "Al", "Al", "Al", "Al", "Al", "Al", "N", "N", "N", "N", "N", "N", "N", "N", "Al", "Al", "Al", "Al", "Al", "Al", "Al", "Al", "N", "N", "N", "N", "N", "N", "N", "N", "Al", "Al", "Al", "Al", "Al", "Al", "Al", "Al", "N", "N", "N", "N", "N", "N", "N", "N", "Al", "Al", "Al", "Al", "Al", "Al", "Al", "Al", "N", "N", "N", "N", "N", "N", "N", "N", "Al", "Al", "Al", "Al", "Al", "Al", "Al", "Al", "N", "N", "N", "N", "N", "N", "N", "N", "Al", "Al", "Al", "Al", "Al", "Al", "Al", "Al", "N", "N", "N", "N", "N", "N", "N", "N", "Al", "Al", "Al", "Al", "Al", "Al", "Al", "Al", "N", "N", "N", "N", "N", "N", "N", "N", "Ti", "Ti", "Ti", "Ti", "Ni", "Ti", "Ti", "Ni", "Ni", "Ni", "Ni", "Ni", "Ni", "Ni", "Ti", "Ti", "Ti", "Ti", "Ni", "Ti", "Ti", "Ni", "Ni", "Ni", "Ni", "Ni", "Ti", "Ti", "Ti", "Ti", "Ti", "Ti", "Ni", "Ni", "Ni", "Ni", "Ni", "Ni", "Ti", "Ti", "Ti", "Ti", "Ti", "Ti", "Ni", "Ni", "Ni"], "cartesian_positions_angstrom": [[-6.061, 0.742, -15.701], [-1.338, -0.148, -15.823], [-7.582, -3.774, -15.716], [-3.635, 0.699, -15.399], [-5.206, -3.779, -15.197], [-9.838, -2.858, -15.296], [-2.745, -2.224, -14.934], [-8.94, -5.815, -14.892], [-7.371, -1.38, -14.718], [-4.99, -1.219, -14.709], [-3.417, 3.184, -14.84], [-6.511, -5.777, -14.613], [-5.623, 0.811, -13.221], [-1.181, -0.273, -13.221], [-7.326, -3.834, -13.1], [-4.62, -2.696, -12.939], [-9.725, -4.036, -12.959], [-3.603, -0.392, -12.868], [-3.206, 2.077, -12.713], [-4.993, -4.927, -12.58], [-8.438, -6.069, -12.488], [-9.365, -1.771, -12.505], [-6.646, -1.425, -12.373], [-2.35, -2.321, -12.363], [-4.645, -2.662, -10.45], [-6.202, 0.009, -10.343], [-0.062, -0.029, -10.392], [-3.108, -0.01, -10.382], [-7.739, -2.676, -10.344], [-9.278, -5.375, -10.286], [-6.272, -5.342, -10.288], [-4.654, 2.664, -10.191], [-9.338, -1.795, -9.778], [-4.662, -4.467, -9.673], [-1.578, 0.874, -9.656], [-6.197, -1.78, -9.645], [-7.77, -4.441, -9.635], [-3.089, 3.57, -9.667], [-4.656, 0.864, -9.643], [-3.113, -1.785, -9.623], [-9.328, -1.8, -7.824], [-1.562, 0.88, -7.772], [-4.658, -4.475, -7.76], [-7.772, -4.476, -7.754], [-6.209, -1.792, -7.746], [-3.097, 3.578, -7.769], [-4.653, 0.878, -7.755], [-3.118, -1.793, -7.727], [-6.211, -5.389, -7.198], [-7.776, -2.677, -7.184], [-7.757, -8.073, -7.187], [-9.314, -5.391, -7.169], [-6.218, 0.001, -7.166], [-4.658, 2.684, -7.175], [-4.666, -2.694, -7.149], [-3.107, -0.007, -7.145], [-7.773, -2.686, -5.279], [-6.215, -0.0, -5.267], [-4.657, 2.687, -5.272], [-6.213, -5.388, -5.285], [-4.663, -2.694, -5.257], [-3.105, -0.002, -5.258], [-9.318, -5.386, -5.274], [0.003, -0.002, -5.283], [-9.322, -1.794, -4.68], [-4.665, -4.489, -4.679], [-3.106, -1.799, -4.675], [-7.764, -4.483, -4.689], [-6.218, -1.795, -4.679], [-4.661, 0.895, -4.676], [-3.106, 3.585, -4.682], [-1.55, 0.892, -4.677], [-9.318, -1.793, -2.781], [-4.659, -4.483, -2.781], [-3.106, -1.793, -2.781], [-7.765, -4.483, -2.781], [-6.212, -1.793, -2.781], [-4.659, 0.897, -2.781], [-3.106, 3.586, -2.781], [-1.553, 0.897, -2.781], [-7.765, -2.69, -2.193], [-6.212, 0.0, -2.193], [-4.659, 2.69, -2.193], [-6.212, -5.38, -2.193], [-4.659, -2.69, -2.193], [-3.106, 0.0, -2.193], [-9.318, -5.38, -2.193], [0.0, 0.0, -2.193], [-7.765, -2.69, -0.294], [-6.212, 0.0, -0.294], [-4.659, 2.69, -0.294], [-6.212, -5.38, -0.294], [-4.659, -2.69, -0.294], [-3.106, 0.0, -0.294], [-9.318, -5.38, -0.294], [0.0, 0.0, -0.294], [-9.318, -1.793, 0.294], [-4.659, -4.483, 0.294], [-3.106, -1.793, 0.294], [-7.765, -4.483, 0.294], [-6.212, -1.793, 0.294], [-4.659, 0.897, 0.294], [-3.106, 3.586, 0.294], [-1.553, 0.897, 0.294], [-9.318, -1.793, 2.193], [-4.659, -4.483, 2.193], [-3.106, -1.793, 2.193], [-7.765, -4.483, 2.193], [-6.212, -1.793, 2.193], [-4.659, 0.897, 2.193], [-3.106, 3.586, 2.193], [-1.553, 0.897, 2.193], [-7.765, -2.69, 2.781], [-6.212, 0.0, 2.781], [-4.659, 2.69, 2.781], [-6.212, -5.38, 2.781], [-4.659, -2.69, 2.781], [-3.106, 0.0, 2.781], [-9.318, -5.38, 2.781], [0.0, 0.0, 2.781], [-7.766, -2.697, 4.677], [-6.206, 0.004, 4.671], [-4.66, 2.696, 4.688], [-6.215, -5.387, 4.675], [-4.653, -2.682, 4.675], [-3.105, 0.0, 4.686], [-9.328, -5.381, 4.689], [-0.005, -0.006, 4.683], [-9.322, -1.803, 5.264], [-4.658, -4.48, 5.24], [-3.106, -1.79, 5.293], [-7.768, -4.492, 5.264], [-6.213, -1.79, 5.252], [-4.657, 0.901, 5.274], [-3.114, 3.589, 5.301], [-1.554, 0.894, 5.282], [-4.652, -4.474, 7.119], [-7.765, -4.507, 7.161], [-9.32, -1.814, 7.159], [-6.211, -1.789, 7.14], [-1.556, 0.896, 7.187], [-4.652, 0.912, 7.174], [-3.105, -1.787, 7.211], [-3.127, 3.591, 7.224], [-6.181, -5.391, 7.704], [-7.751, -2.706, 7.715], [-1.561, 2.686, 7.767], [-6.216, 0.009, 7.729], [-3.111, 0.019, 7.79], [-4.678, -2.697, 7.739], [-7.765, -8.05, 7.813], [-4.675, 2.677, 7.82], [-6.116, -5.404, 9.573], [-7.702, -2.745, 9.586], [-6.254, 0.03, 9.609], [-9.345, -5.385, 9.665], [-3.125, 0.018, 9.706], [-4.696, -2.693, 9.632], [-7.743, -8.014, 9.75], [-4.731, 2.653, 9.77], [-7.707, -4.56, 10.131], [-9.206, -1.785, 10.245], [-3.127, 3.598, 10.222], [-1.573, 0.928, 10.368], [-3.191, -1.774, 10.19], [-6.23, -1.756, 10.247], [-4.654, -4.459, 10.283], [-4.718, 0.827, 10.369], [-5.144, -0.932, 11.905], [-8.247, -1.897, 12.137], [-7.501, -5.302, 11.985], [-3.36, 3.695, 12.171], [-2.775, -1.684, 12.15], [-1.995, 0.624, 12.443], [-4.363, -4.26, 12.339], [-4.794, 1.404, 12.608], [-7.466, -7.556, 13.26], [-6.565, -3.431, 13.147], [-9.004, -4.031, 13.147], [-2.828, 2.319, 14.074], [-4.462, -2.096, 13.899], [-8.913, -0.407, 13.887], [-6.57, -1.002, 14.417], [-5.092, 3.368, 14.463], [-8.115, -5.542, 14.773], [-4.08, 0.356, 14.844], [-6.382, 1.333, 14.779], [-5.726, -3.814, 15.314], [-10.35, -3.345, 15.387], [-1.642, 0.392, 15.052], [-8.146, -2.72, 14.935], [-6.656, -2.026, 16.827], [-5.003, 2.281, 16.705], [-8.126, -6.717, 16.958], [-8.892, -1.034, 16.708], [-4.136, -1.981, 16.654], [-2.567, 2.234, 16.71], [-6.342, 0.388, 17.197], [-1.691, -0.685, 17.318], [-7.964, -4.103, 17.31], [-5.494, -4.071, 17.742], [-3.932, 0.277, 17.726], [-10.191, -3.331, 17.911], [-8.177, -2.153, 19.007], [-6.575, 2.372, 18.913], [-1.944, 1.373, 19.048], [-7.277, -6.508, 19.227], [-5.684, -1.948, 19.111], [-4.137, 2.449, 19.15], [-7.783, 0.208, 19.747], [-3.124, -0.677, 19.854], [-9.331, -4.313, 19.923], [-6.902, -4.098, 19.892], [-5.369, 0.407, 19.904], [-3.847, 4.785, 20.083]]}}, {"contact_face": "(11-1)", "contact_strains_percent": [-1.6, -4.7], "area_angstrom2": 66.8, "formula": "Al72N72Ni36Ti35", "electron_barrier_eV": 1.81, "hole_barrier_eV": 3.8, "interface_energy_J_per_m2": 1.91, "rough_electron_barrier_at_the_opposite_face_eV": 2.92, "k_mesh": [4, 4, 1], "largest_force_eV_per_angstrom": 0.046, "relaxation_settled": true, "thickest_mixed_layer_angstrom": 0.0, "contact_atoms": 71, "contact_atoms_over_3.6_angstrom_from_the_semiconductors": 48, "structure_from_the_learned_potential": {"lattice_angstrom": [[-3.106, 5.38, 0.0], [-7.765, -8.069, 0.0], [3.049, 1.751, 36.788]], "species": ["Ni", "Ni", "Ni", "Ti", "Ti", "Ti", "Ti", "Ti", "Ni", "Ti", "Ni", "Ni", "Ti", "Ti", "Ti", "Ni", "Ni", "Ti", "Ni", "Ni", "Ni", "Ti", "Ni", "Ni", "Al", "Al", "Al", "Al", "Al", "Al", "Al", "Al", "N", "N", "N", "N", "N", "N", "N", "N", "Al", "Al", "Al", "Al", "Al", "Al", "Al", "Al", "N", "N", "N", "N", "N", "N", "N", "N", "Al", "Al", "Al", "Al", "Al", "Al", "Al", "Al", "N", "N", "N", "N", "N", "N", "N", "N", "Al", "Al", "Al", "Al", "Al", "Al", "Al", "Al", "N", "N", "N", "N", "N", "N", "N", "N", "Al", "Al", "Al", "Al", "Al", "Al", "Al", "Al", "N", "N", "N", "N", "N", "N", "N", "N", "Al", "Al", "Al", "Al", "Al", "Al", "Al", "Al", "N", "N", "N", "N", "N", "N", "N", "N", "Al", "Al", "Al", "Al", "Al", "Al", "Al", "Al", "N", "N", "N", "N", "N", "N", "N", "N", "Al", "Al", "Al", "Al", "Al", "Al", "Al", "Al", "N", "N", "N", "N", "N", "N", "N", "N", "Al", "Al", "Al", "Al", "Al", "Al", "Al", "Al", "N", "N", "N", "N", "N", "N", "N", "N", "Ti", "Ti", "Ti", "Ti", "Ti", "Ti", "Ni", "Ni", "Ni", "Ni", "Ni", "Ni", "Ni", "Ni", "Ti", "Ti", "Ti", "Ni", "Ti", "Ni", "Ti", "Ti", "Ni", "Ni", "Ni", "Ni", "Ti", "Ti", "Ti", "Ti", "Ti", "Ti", "Ni", "Ni", "Ni", "Ni", "Ni", "Ni", "Ti", "Ti", "Ti", "Ti", "Ti", "Ti", "Ni", "Ni", "Ni"], "cartesian_positions_angstrom": [[-5.181, -2.552, -15.776], [-6.594, -7.038, -15.582], [-3.457, 1.958, -15.332], [0.031, -1.014, -15.225], [-6.259, -4.647, -15.246], [-4.665, -0.144, -15.333], [-7.273, -1.381, -14.936], [-2.623, -2.359, -14.919], [-3.871, -4.347, -14.629], [-1.004, 2.003, -14.655], [-2.24, -0.012, -14.427], [-8.428, -3.557, -14.557], [-6.588, -7.289, -12.986], [-5.242, -2.595, -13.273], [-3.803, 1.365, -12.934], [-5.889, -0.194, -12.978], [-5.219, -5.073, -12.702], [-1.241, -1.255, -12.589], [-3.616, -0.956, -12.606], [-3.0, -3.308, -12.44], [-2.16, 3.361, -12.918], [-7.596, -4.388, -12.399], [-7.416, -1.907, -12.423], [-1.192, 1.188, -12.273], [-6.173, -0.012, -10.408], [-6.086, -5.425, -10.314], [-4.586, -2.691, -10.27], [-3.145, 5.449, -10.251], [-3.122, -0.06, -10.255], [-4.757, 2.626, -10.192], [-7.738, -2.624, -10.188], [-1.663, 2.704, -10.348], [-7.751, -4.498, -9.87], [-4.6, -4.495, -9.657], [-6.148, -1.792, -9.659], [-9.332, -1.797, -9.642], [-4.648, 0.855, -9.639], [-3.107, -1.796, -9.54], [-1.609, 0.932, -9.655], [-3.185, 3.624, -9.71], [-4.635, -4.487, -7.75], [-7.759, -4.492, -7.819], [-6.182, -1.787, -7.747], [-9.329, -1.792, -7.735], [-4.661, 0.879, -7.729], [-3.107, -1.793, -7.668], [-1.576, 0.909, -7.739], [-3.132, 3.598, -7.764], [-7.759, -2.703, -7.23], [-6.219, -5.372, -7.208], [-4.66, -2.705, -7.144], [-6.209, -0.011, -7.15], [-9.318, -5.352, -7.221], [-3.104, 0.008, -7.138], [-4.648, 2.677, -7.158], [-7.781, -8.063, -7.186], [-7.761, -2.696, -5.286], [-6.213, -0.004, -5.252], [-4.652, 2.685, -5.253], [-6.214, -5.376, -5.279], [-4.662, -2.698, -5.248], [-3.104, 0.006, -5.243], [-9.315, -5.368, -5.282], [-0.004, 0.002, -5.268], [-9.314, -1.794, -4.706], [-4.664, -4.492, -4.681], [-3.104, -1.795, -4.683], [-7.765, -4.482, -4.696], [-6.218, -1.8, -4.685], [-4.661, 0.894, -4.674], [-3.102, 3.59, -4.688], [-1.549, 0.909, -4.689], [-9.318, -1.793, -2.781], [-4.659, -4.483, -2.781], [-3.106, -1.793, -2.781], [-7.765, -4.483, -2.781], [-6.212, -1.793, -2.781], [-4.659, 0.897, -2.781], [-3.106, 3.586, -2.781], [-1.553, 0.897, -2.781], [-7.765, -2.69, -2.193], [-6.212, 0.0, -2.193], [-4.659, 2.69, -2.193], [-6.212, -5.38, -2.193], [-4.659, -2.69, -2.193], [-3.106, 0.0, -2.193], [-9.318, -5.38, -2.193], [0.0, 0.0, -2.193], [-7.765, -2.69, -0.294], [-6.212, 0.0, -0.294], [-4.659, 2.69, -0.294], [-6.212, -5.38, -0.294], [-4.659, -2.69, -0.294], [-3.106, 0.0, -0.294], [-9.318, -5.38, -0.294], [0.0, 0.0, -0.294], [-9.318, -1.793, 0.294], [-4.659, -4.483, 0.294], [-3.106, -1.793, 0.294], [-7.765, -4.483, 0.294], [-6.212, -1.793, 0.294], [-4.659, 0.897, 0.294], [-3.106, 3.586, 0.294], [-1.553, 0.897, 0.294], [-9.318, -1.793, 2.193], [-4.659, -4.483, 2.193], [-3.106, -1.793, 2.193], [-7.765, -4.483, 2.193], [-6.212, -1.793, 2.193], [-4.659, 0.897, 2.193], [-3.106, 3.586, 2.193], [-1.553, 0.897, 2.193], [-7.765, -2.69, 2.781], [-6.212, 0.0, 2.781], [-4.659, 2.69, 2.781], [-6.212, -5.38, 2.781], [-4.659, -2.69, 2.781], [-3.106, 0.0, 2.781], [-9.318, -5.38, 2.781], [0.0, 0.0, 2.781], [-7.763, -2.689, 4.663], [-6.207, 0.002, 4.67], [-4.657, 2.688, 4.674], [-6.21, -5.38, 4.664], [-4.654, -2.69, 4.672], [-3.108, 0.0, 4.675], [-9.32, -5.379, 4.66], [-0.002, -0.0, 4.663], [-9.32, -1.796, 5.277], [-4.66, -4.489, 5.286], [-3.102, -1.794, 5.292], [-7.769, -4.485, 5.276], [-6.213, -1.794, 5.282], [-4.66, 0.897, 5.302], [-3.102, 3.589, 5.291], [-1.55, 0.902, 5.284], [-7.783, -4.491, 7.142], [-9.332, -1.801, 7.144], [-1.556, 0.907, 7.158], [-6.208, -1.79, 7.155], [-4.656, -4.494, 7.164], [-3.103, 3.592, 7.17], [-3.088, -1.789, 7.175], [-4.653, 0.901, 7.195], [-6.237, -5.39, 7.769], [-7.777, -2.701, 7.762], [-4.659, -2.699, 7.767], [-3.084, 0.007, 7.783], [-7.769, -8.059, 7.8], [-4.634, 2.704, 7.806], [-6.218, -0.01, 7.812], [-9.317, -5.373, 7.825], [-6.279, -5.409, 9.614], [-7.765, -2.701, 9.6], [-4.632, -2.686, 9.619], [-0.064, 0.044, 9.667], [-3.044, 0.019, 9.663], [-6.187, -0.014, 9.701], [-4.602, 2.73, 9.693], [-1.577, 2.668, 9.71], [-4.618, 0.902, 10.186], [-3.1, -1.791, 10.19], [-4.727, -4.532, 10.282], [-6.242, -1.856, 10.307], [-9.313, -1.803, 10.334], [-3.047, 3.666, 10.4], [-7.785, -4.46, 10.416], [-1.535, 0.932, 10.38], [-6.019, -3.621, 11.784], [-9.414, -3.419, 11.816], [-7.905, -0.884, 11.894], [-4.429, 0.978, 12.141], [-3.008, -1.839, 12.18], [-7.692, -5.856, 12.322], [-3.68, 3.305, 12.448], [-1.869, 0.521, 12.458], [-6.71, 1.172, 12.746], [-5.66, -1.131, 12.827], [-7.437, -2.943, 13.31], [-9.434, -4.375, 13.948], [-5.242, -5.238, 14.128], [-3.48, -0.548, 14.104], [-9.337, -2.026, 14.5], [-4.806, -2.807, 14.428], [-3.042, 1.809, 14.413], [-5.386, 2.634, 14.47], [-1.011, -0.731, 14.67], [-8.433, -6.432, 14.724], [-5.732, 0.277, 14.842], [-7.241, -4.45, 15.225], [-6.884, -1.732, 15.233], [-8.457, -2.678, 16.868], [-2.275, 0.912, 16.508], [-3.792, -3.563, 16.547], [-1.992, 3.395, 16.676], [-3.536, -1.156, 16.511], [-8.2, -0.266, 16.748], [-7.666, -7.074, 17.164], [-4.53, 1.893, 17.082], [-6.013, -2.655, 17.352], [-4.231, 4.276, 17.398], [-5.77, -0.228, 17.44], [-7.232, -4.697, 17.732], [-7.534, -1.322, 19.005], [-1.388, 2.268, 18.897], [-2.969, -2.202, 18.783], [-8.873, -3.395, 19.195], [-2.73, 0.274, 18.914], [-7.391, 1.118, 19.071], [-6.741, -5.908, 19.845], [-3.674, 3.106, 19.638], [-5.1, -1.34, 19.715], [-0.317, 0.157, 19.586], [-5.0, 1.097, 19.592], [-6.445, -3.384, 19.911]]}, "structure_relaxed_in_r2scan": {"lattice_angstrom": [[-3.106, 5.38, 0.0], [-7.765, -8.069, 0.0], [3.106, 1.761, 36.765]], "species": ["Ni", "Ni", "Ni", "Ti", "Ti", "Ti", "Ti", "Ti", "Ni", "Ti", "Ni", "Ni", "Ti", "Ti", "Ti", "Ni", "Ni", "Ti", "Ni", "Ni", "Ni", "Ti", "Ni", "Ni", "Al", "Al", "Al", "Al", "Al", "Al", "Al", "Al", "N", "N", "N", "N", "N", "N", "N", "N", "Al", "Al", "Al", "Al", "Al", "Al", "Al", "Al", "N", "N", "N", "N", "N", "N", "N", "N", "Al", "Al", "Al", "Al", "Al", "Al", "Al", "Al", "N", "N", "N", "N", "N", "N", "N", "N", "Al", "Al", "Al", "Al", "Al", "Al", "Al", "Al", "N", "N", "N", "N", "N", "N", "N", "N", "Al", "Al", "Al", "Al", "Al", "Al", "Al", "Al", "N", "N", "N", "N", "N", "N", "N", "N", "Al", "Al", "Al", "Al", "Al", "Al", "Al", "Al", "N", "N", "N", "N", "N", "N", "N", "N", "Al", "Al", "Al", "Al", "Al", "Al", "Al", "Al", "N", "N", "N", "N", "N", "N", "N", "N", "Al", "Al", "Al", "Al", "Al", "Al", "Al", "Al", "N", "N", "N", "N", "N", "N", "N", "N", "Al", "Al", "Al", "Al", "Al", "Al", "Al", "Al", "N", "N", "N", "N", "N", "N", "N", "N", "Ti", "Ti", "Ti", "Ti", "Ti", "Ti", "Ni", "Ni", "Ni", "Ni", "Ni", "Ni", "Ni", "Ni", "Ti", "Ti", "Ti", "Ni", "Ti", "Ni", "Ti", "Ti", "Ni", "Ni", "Ni", "Ni", "Ti", "Ti", "Ti", "Ti", "Ti", "Ti", "Ni", "Ni", "Ni", "Ni", "Ni", "Ni", "Ti", "Ti", "Ti", "Ti", "Ti", "Ti", "Ni", "Ni", "Ni"], "cartesian_positions_angstrom": [[-5.217, -2.53, -15.781], [-6.582, -7.026, -15.627], [-3.461, 2.0, -15.3], [0.027, -0.986, -15.252], [-6.271, -4.633, -15.246], [-4.689, -0.132, -15.296], [-7.298, -1.344, -14.975], [-2.675, -2.372, -14.873], [-3.906, -4.322, -14.614], [-1.001, 2.004, -14.726], [-2.214, -0.011, -14.447], [-8.417, -3.558, -14.598], [-6.606, -7.314, -13.042], [-5.331, -2.616, -13.281], [-3.782, 1.358, -12.952], [-5.945, -0.19, -12.973], [-5.291, -5.081, -12.75], [-1.254, -1.229, -12.595], [-3.673, -0.986, -12.714], [-2.935, -3.255, -12.424], [-2.198, 3.358, -13.005], [-7.659, -4.429, -12.395], [-7.468, -1.92, -12.465], [-1.199, 1.224, -12.347], [-6.166, -0.02, -10.422], [-6.099, -5.427, -10.348], [-4.598, -2.704, -10.325], [-3.149, 5.474, -10.276], [-3.095, -0.047, -10.267], [-4.739, 2.613, -10.219], [-7.755, -2.625, -10.227], [-1.664, 2.677, -10.351], [-7.764, -4.497, -9.859], [-4.6, -4.503, -9.674], [-6.155, -1.799, -9.674], [-9.331, -1.791, -9.631], [-4.639, 0.843, -9.638], [-3.108, -1.803, -9.578], [-1.607, 0.93, -9.601], [-3.18, 3.628, -9.716], [-4.634, -4.49, -7.784], [-7.761, -4.49, -7.847], [-6.181, -1.791, -7.78], [-9.326, -1.79, -7.752], [-4.654, 0.873, -7.748], [-3.106, -1.797, -7.712], [-1.573, 0.91, -7.732], [-3.129, 3.604, -7.788], [-7.755, -2.701, -7.216], [-6.218, -5.366, -7.2], [-4.655, -2.706, -7.151], [-6.207, -0.012, -7.152], [-9.318, -5.346, -7.201], [-3.104, -0.003, -7.128], [-4.647, 2.677, -7.158], [-7.775, -8.062, -7.166], [-7.759, -2.696, -5.297], [-6.213, -0.006, -5.266], [-4.652, 2.685, -5.265], [-6.215, -5.373, -5.29], [-4.66, -2.698, -5.265], [-3.106, 0.001, -5.249], [-9.314, -5.364, -5.288], [-0.001, 0.002, -5.272], [-9.312, -1.792, -4.693], [-4.662, -4.49, -4.674], [-3.104, -1.799, -4.672], [-7.763, -4.48, -4.682], [-6.215, -1.801, -4.677], [-4.662, 0.894, -4.667], [-3.104, 3.589, -4.676], [-1.55, 0.909, -4.68], [-9.318, -1.793, -2.781], [-4.659, -4.483, -2.781], [-3.106, -1.793, -2.781], [-7.765, -4.483, -2.781], [-6.212, -1.793, -2.781], [-4.659, 0.897, -2.781], [-3.106, 3.586, -2.781], [-1.553, 0.897, -2.781], [-7.765, -2.69, -2.193], [-6.212, 0.0, -2.193], [-4.659, 2.69, -2.193], [-6.212, -5.38, -2.193], [-4.659, -2.69, -2.193], [-3.106, 0.0, -2.193], [-9.318, -5.38, -2.193], [0.0, 0.0, -2.193], [-7.765, -2.69, -0.294], [-6.212, 0.0, -0.294], [-4.659, 2.69, -0.294], [-6.212, -5.38, -0.294], [-4.659, -2.69, -0.294], [-3.106, 0.0, -0.294], [-9.318, -5.38, -0.294], [0.0, 0.0, -0.294], [-9.318, -1.793, 0.294], [-4.659, -4.483, 0.294], [-3.106, -1.793, 0.294], [-7.765, -4.483, 0.294], [-6.212, -1.793, 0.294], [-4.659, 0.897, 0.294], [-3.106, 3.586, 0.294], [-1.553, 0.897, 0.294], [-9.318, -1.793, 2.193], [-4.659, -4.483, 2.193], [-3.106, -1.793, 2.193], [-7.765, -4.483, 2.193], [-6.212, -1.793, 2.193], [-4.659, 0.897, 2.193], [-3.106, 3.586, 2.193], [-1.553, 0.897, 2.193], [-7.765, -2.69, 2.781], [-6.212, 0.0, 2.781], [-4.659, 2.69, 2.781], [-6.212, -5.38, 2.781], [-4.659, -2.69, 2.781], [-3.106, 0.0, 2.781], [-9.318, -5.38, 2.781], [0.0, 0.0, 2.781], [-7.767, -2.688, 4.672], [-6.21, 0.0, 4.68], [-4.659, 2.687, 4.683], [-6.214, -5.38, 4.672], [-4.657, -2.692, 4.685], [-3.11, 0.001, 4.685], [-9.324, -5.38, 4.671], [-0.007, -0.001, 4.674], [-9.325, -1.795, 5.264], [-4.664, -4.492, 5.273], [-3.101, -1.793, 5.276], [-7.773, -4.485, 5.261], [-6.217, -1.796, 5.271], [-4.662, 0.897, 5.289], [-3.105, 3.589, 5.282], [-1.553, 0.902, 5.278], [-7.791, -4.491, 7.143], [-9.339, -1.799, 7.148], [-1.56, 0.906, 7.175], [-6.212, -1.792, 7.167], [-4.659, -4.499, 7.171], [-3.106, 3.592, 7.182], [-3.084, -1.788, 7.178], [-4.656, 0.9, 7.203], [-6.247, -5.388, 7.743], [-7.788, -2.701, 7.733], [-4.653, -2.698, 7.716], [-3.091, 0.004, 7.767], [-7.77, -8.06, 7.783], [-4.637, 2.7, 7.789], [-6.217, -0.01, 7.777], [-9.321, -5.372, 7.802], [-6.286, -5.389, 9.614], [-7.77, -2.691, 9.599], [-4.623, -2.689, 9.583], [-0.056, 0.042, 9.681], [-3.053, 0.016, 9.678], [-6.198, -0.024, 9.7], [-4.598, 2.729, 9.712], [-1.584, 2.673, 9.717], [-4.632, 0.897, 10.177], [-3.101, -1.795, 10.172], [-4.73, -4.524, 10.195], [-6.227, -1.868, 10.204], [-9.318, -1.779, 10.314], [-3.052, 3.666, 10.359], [-7.798, -4.458, 10.373], [-1.542, 0.926, 10.324], [-5.956, -3.546, 11.758], [-9.334, -3.39, 11.828], [-7.936, -0.809, 11.887], [-4.467, 0.956, 12.133], [-2.986, -1.816, 12.166], [-7.583, -5.782, 12.308], [-3.663, 3.286, 12.399], [-1.882, 0.525, 12.389], [-6.71, 1.223, 12.764], [-5.719, -1.074, 12.935], [-7.426, -2.961, 13.28], [-9.44, -4.345, 13.963], [-5.145, -5.252, 14.183], [-3.467, -0.549, 14.107], [-9.333, -2.019, 14.464], [-4.778, -2.802, 14.407], [-2.992, 1.799, 14.353], [-5.346, 2.637, 14.438], [-0.989, -0.742, 14.679], [-8.396, -6.413, 14.713], [-5.689, 0.304, 14.873], [-7.197, -4.426, 15.187], [-6.873, -1.747, 15.22], [-8.448, -2.709, 16.842], [-2.263, 0.879, 16.449], [-3.782, -3.583, 16.54], [-1.958, 3.358, 16.684], [-3.524, -1.179, 16.516], [-8.196, -0.31, 16.748], [-7.653, -7.084, 17.178], [-4.506, 1.902, 17.057], [-6.022, -2.662, 17.338], [-4.181, 4.268, 17.392], [-5.75, -0.256, 17.419], [-7.212, -4.709, 17.712], [-7.515, -1.313, 18.988], [-1.362, 2.282, 18.902], [-2.933, -2.189, 18.77], [-8.856, -3.393, 19.174], [-2.677, 0.277, 18.876], [-7.336, 1.11, 19.04], [-6.715, -5.861, 19.803], [-3.641, 3.113, 19.636], [-5.058, -1.323, 19.673], [-0.272, 0.184, 19.604], [-4.944, 1.109, 19.512], [-6.41, -3.365, 19.854]]}}, {"contact_face": "(011)", "contact_strains_percent": [-0.6, -5.8], "area_angstrom2": 66.8, "formula": "Al72N72Ni32Ti32", "electron_barrier_eV": 2.1, "hole_barrier_eV": 3.51, "interface_energy_J_per_m2": 1.82, "rough_electron_barrier_at_the_opposite_face_eV": 2.81, "k_mesh": [4, 4, 1], "largest_force_eV_per_angstrom": 0.112, "relaxation_settled": true, "thickest_mixed_layer_angstrom": 0.0, "contact_atoms": 64, "contact_atoms_over_3.6_angstrom_from_the_semiconductors": 42, "structure_from_the_learned_potential": {"lattice_angstrom": [[-3.106, 5.38, 0.0], [-7.765, -8.069, 0.0], [0.199, -1.179, 35.377]], "species": ["Ni", "Ni", "Ni", "Ni", "Ti", "Ti", "Ti", "Ti", "Ti", "Ti", "Ti", "Ti", "Ni", "Ni", "Ni", "Ni", "Ni", "Ni", "Ni", "Ni", "Al", "Al", "Al", "Al", "Al", "Al", "Al", "Al", "N", "N", "N", "N", "N", "N", "N", "N", "Al", "Al", "Al", "Al", "Al", "Al", "Al", "Al", "N", "N", "N", "N", "N", "N", "N", "N", "Al", "Al", "Al", "Al", "Al", "Al", "Al", "Al", "N", "N", "N", "N", "N", "N", "N", "N", "Al", "Al", "Al", "Al", "Al", "Al", "Al", "Al", "N", "N", "N", "N", "N", "N", "N", "N", "Al", "Al", "Al", "Al", "Al", "Al", "Al", "Al", "N", "N", "N", "N", "N", "N", "N", "N", "Al", "Al", "Al", "Al", "Al", "Al", "Al", "Al", "N", "N", "N", "N", "N", "N", "N", "N", "Al", "Al", "Al", "Al", "Al", "Al", "Al", "Al", "N", "N", "N", "N", "N", "N", "N", "N", "Al", "Al", "Al", "Al", "Al", "Al", "Al", "Al", "N", "N", "N", "N", "N", "N", "N", "N", "Al", "Al", "Al", "Al", "Al", "Al", "Al", "Al", "N", "N", "N", "N", "N", "N", "N", "N", "Ti", "Ti", "Ti", "Ti", "Ti", "Ti", "Ti", "Ti", "Ni", "Ni", "Ni", "Ni", "Ni", "Ni", "Ni", "Ni", "Ti", "Ti", "Ti", "Ti", "Ti", "Ti", "Ti", "Ti", "Ni", "Ni", "Ni", "Ni", "Ni", "Ni", "Ni", "Ni", "Ti", "Ti", "Ti", "Ti", "Ti", "Ti", "Ti", "Ti", "Ni", "Ni", "Ni", "Ni"], "cartesian_positions_angstrom": [[-3.541, 2.7, -15.225], [-7.423, -1.251, -15.065], [-5.328, 0.772, -15.123], [-9.184, -3.11, -14.968], [-4.446, -4.423, -14.177], [-2.565, -2.35, -14.172], [-0.579, -0.41, -14.04], [-9.188, -5.364, -13.763], [-6.474, -6.353, -13.413], [-7.194, -3.242, -13.491], [-3.354, 0.626, -13.531], [-5.234, -1.329, -13.475], [-3.728, 2.89, -12.612], [-5.67, 1.129, -12.535], [-7.356, -0.912, -12.465], [-9.605, -3.233, -12.425], [-5.171, -4.063, -12.044], [-1.244, 0.872, -12.05], [-3.143, -1.747, -11.99], [-7.678, -4.779, -11.818], [-7.752, -2.667, -10.367], [-6.256, 0.022, -10.306], [-3.125, 0.034, -10.323], [-1.616, 2.706, -10.284], [-4.66, 2.658, -10.285], [-10.793, -2.74, -10.222], [-6.147, -5.443, -10.17], [-4.686, -2.62, -10.183], [-1.534, 0.885, -9.738], [-7.759, -4.501, -9.698], [-3.092, -1.763, -9.691], [-4.672, 0.88, -9.68], [-6.241, -1.758, -9.652], [-3.13, 3.556, -9.626], [-9.276, -1.831, -9.608], [-4.664, -4.432, -9.628], [-7.763, -4.486, -7.757], [-1.545, 0.894, -7.767], [-4.668, 0.892, -7.755], [-6.23, -1.78, -7.739], [-3.098, -1.78, -7.748], [-3.113, 3.571, -7.724], [-9.302, -1.811, -7.711], [-4.658, -4.465, -7.71], [-9.311, -5.39, -7.19], [-3.1, 0.01, -7.195], [-4.658, -2.665, -7.182], [-0.005, -0.006, -7.182], [-6.211, -5.382, -7.179], [-4.672, 2.683, -7.176], [-7.755, -2.708, -7.159], [-6.217, 0.007, -7.165], [-7.76, -2.697, -5.254], [-6.211, 0.002, -5.257], [-4.662, 2.687, -5.263], [-6.214, -5.38, -5.26], [-4.658, -2.681, -5.262], [-3.103, 0.004, -5.269], [-9.314, -5.385, -5.267], [-0.003, -0.002, -5.264], [-9.318, -1.796, -4.69], [-4.661, -4.478, -4.691], [-3.106, -1.789, -4.689], [-7.766, -4.489, -4.683], [-6.212, -1.791, -4.683], [-4.657, 0.896, -4.686], [-3.105, 3.583, -4.694], [-1.553, 0.895, -4.688], [-9.318, -1.793, -2.781], [-4.659, -4.483, -2.781], [-3.106, -1.793, -2.781], [-7.765, -4.483, -2.781], [-6.212, -1.793, -2.781], [-4.659, 0.897, -2.781], [-3.106, 3.586, -2.781], [-1.553, 0.897, -2.781], [-7.765, -2.69, -2.193], [-6.212, 0.0, -2.193], [-4.659, 2.69, -2.193], [-6.212, -5.38, -2.193], [-4.659, -2.69, -2.193], [-3.106, 0.0, -2.193], [-9.318, -5.38, -2.193], [0.0, 0.0, -2.193], [-7.765, -2.69, -0.294], [-6.212, 0.0, -0.294], [-4.659, 2.69, -0.294], [-6.212, -5.38, -0.294], [-4.659, -2.69, -0.294], [-3.106, 0.0, -0.294], [-9.318, -5.38, -0.294], [0.0, 0.0, -0.294], [-9.318, -1.793, 0.294], [-4.659, -4.483, 0.294], [-3.106, -1.793, 0.294], [-7.765, -4.483, 0.294], [-6.212, -1.793, 0.294], [-4.659, 0.897, 0.294], [-3.106, 3.586, 0.294], [-1.553, 0.897, 0.294], [-9.318, -1.793, 2.193], [-4.659, -4.483, 2.193], [-3.106, -1.793, 2.193], [-7.765, -4.483, 2.193], [-6.212, -1.793, 2.193], [-4.659, 0.897, 2.193], [-3.106, 3.586, 2.193], [-1.553, 0.897, 2.193], [-7.765, -2.69, 2.781], [-6.212, 0.0, 2.781], [-4.659, 2.69, 2.781], [-6.212, -5.38, 2.781], [-4.659, -2.69, 2.781], [-3.106, 0.0, 2.781], [-9.318, -5.38, 2.781], [0.0, 0.0, 2.781], [-7.762, -2.684, 4.668], [-6.207, 0.005, 4.673], [-4.658, 2.687, 4.669], [-6.209, -5.374, 4.661], [-4.655, -2.687, 4.672], [-3.107, -0.006, 4.671], [-9.319, -5.384, 4.666], [-0.004, -0.002, 4.66], [-9.327, -1.789, 5.263], [-4.656, -4.48, 5.289], [-3.099, -1.798, 5.305], [-7.767, -4.483, 5.265], [-6.204, -1.786, 5.287], [-4.652, 0.898, 5.304], [-3.11, 3.585, 5.284], [-1.557, 0.888, 5.284], [-9.334, -1.775, 7.128], [-7.769, -4.478, 7.132], [-1.566, 0.869, 7.156], [-3.117, 3.576, 7.156], [-6.196, -1.775, 7.169], [-4.654, -4.468, 7.173], [-4.646, 0.893, 7.19], [-3.099, -1.806, 7.193], [-7.78, -2.67, 7.708], [-1.563, 2.67, 7.738], [-3.105, 5.367, 7.788], [-6.22, -5.369, 7.767], [-6.203, 0.022, 7.809], [-3.103, -0.019, 7.832], [-4.643, 2.682, 7.851], [-4.653, -2.682, 7.818], [-7.814, -2.645, 9.543], [-1.525, 2.646, 9.573], [-10.856, -2.68, 9.651], [-6.239, -5.322, 9.638], [-6.22, 0.024, 9.686], [-3.077, -0.067, 9.722], [-4.641, 2.664, 9.739], [-4.656, -2.67, 9.711], [-7.824, -4.43, 10.161], [-6.255, -1.789, 10.201], [-9.338, -1.746, 10.284], [-4.684, -4.466, 10.28], [-1.55, 0.872, 10.341], [-3.073, -1.839, 10.389], [-4.603, 0.864, 10.418], [-3.042, 3.572, 10.417], [-2.742, 1.932, 11.953], [-8.639, -4.136, 12.011], [-0.722, -0.493, 12.304], [-6.77, -2.057, 12.116], [-4.922, 0.219, 12.401], [-6.491, -6.688, 12.328], [-4.664, -4.555, 12.293], [-2.912, -2.059, 12.474], [-8.558, -6.142, 13.474], [-6.716, -4.299, 13.458], [-2.625, 0.124, 13.585], [-4.947, -2.398, 13.465], [-2.52, 3.648, 14.024], [-4.34, 1.92, 13.894], [-8.428, -2.579, 14.046], [-6.626, -0.666, 14.025], [-7.541, -7.644, 15.15], [-5.589, -5.711, 15.2], [-1.657, -1.531, 15.328], [-3.52, -3.764, 14.982], [-4.403, -0.594, 15.216], [-6.336, -2.672, 15.532], [-8.253, -4.647, 15.498], [-2.492, 1.573, 15.616], [-4.729, 1.549, 16.494], [-6.552, -0.432, 16.57], [-8.531, -2.409, 16.653], [-2.54, 3.814, 16.774], [-3.478, -2.221, 16.99], [-5.268, -4.159, 17.138], [-7.212, -6.133, 17.231], [-1.247, 0.068, 17.222], [-3.524, 0.018, 18.121], [-5.533, -1.924, 18.36], [-7.457, -3.92, 18.341], [-1.58, 2.137, 18.537], [-6.262, 1.116, 18.477], [-8.214, -0.863, 18.507], [-10.2, -2.769, 18.881], [-4.345, 3.153, 18.39], [-3.428, -2.05, 19.652], [-5.284, -3.951, 19.776], [-7.091, -5.886, 19.9], [-1.644, -0.2, 19.733]]}, "structure_relaxed_in_r2scan": {"lattice_angstrom": [[-3.106, 5.38, 0.0], [-7.765, -8.069, 0.0], [0.614, -1.386, 35.427]], "species": ["Ni", "Ni", "Ni", "Ni", "Ti", "Ti", "Ti", "Ti", "Ti", "Ti", "Ti", "Ti", "Ni", "Ni", "Ni", "Ni", "Ni", "Ni", "Ni", "Ni", "Al", "Al", "Al", "Al", "Al", "Al", "Al", "Al", "N", "N", "N", "N", "N", "N", "N", "N", "Al", "Al", "Al", "Al", "Al", "Al", "Al", "Al", "N", "N", "N", "N", "N", "N", "N", "N", "Al", "Al", "Al", "Al", "Al", "Al", "Al", "Al", "N", "N", "N", "N", "N", "N", "N", "N", "Al", "Al", "Al", "Al", "Al", "Al", "Al", "Al", "N", "N", "N", "N", "N", "N", "N", "N", "Al", "Al", "Al", "Al", "Al", "Al", "Al", "Al", "N", "N", "N", "N", "N", "N", "N", "N", "Al", "Al", "Al", "Al", "Al", "Al", "Al", "Al", "N", "N", "N", "N", "N", "N", "N", "N", "Al", "Al", "Al", "Al", "Al", "Al", "Al", "Al", "N", "N", "N", "N", "N", "N", "N", "N", "Al", "Al", "Al", "Al", "Al", "Al", "Al", "Al", "N", "N", "N", "N", "N", "N", "N", "N", "Al", "Al", "Al", "Al", "Al", "Al", "Al", "Al", "N", "N", "N", "N", "N", "N", "N", "N", "Ti", "Ti", "Ti", "Ti", "Ti", "Ti", "Ti", "Ti", "Ni", "Ni", "Ni", "Ni", "Ni", "Ni", "Ni", "Ni", "Ti", "Ti", "Ti", "Ti", "Ti", "Ti", "Ti", "Ti", "Ni", "Ni", "Ni", "Ni", "Ni", "Ni", "Ni", "Ni", "Ti", "Ti", "Ti", "Ti", "Ti", "Ti", "Ti", "Ti", "Ni", "Ni", "Ni", "Ni"], "cartesian_positions_angstrom": [[-3.786, 2.604, -15.318], [-7.494, -1.194, -15.075], [-5.483, 0.748, -15.117], [-9.251, -3.047, -14.958], [-4.616, -4.41, -14.224], [-2.734, -2.325, -14.211], [-0.672, -0.469, -14.143], [-9.303, -5.354, -13.805], [-6.612, -6.408, -13.446], [-7.342, -3.204, -13.481], [-3.458, 0.658, -13.497], [-5.396, -1.265, -13.46], [-3.856, 2.866, -12.698], [-5.829, 1.146, -12.6], [-7.5, -0.87, -12.493], [-9.691, -3.271, -12.471], [-5.286, -3.971, -12.108], [-1.235, 0.786, -12.153], [-3.147, -1.71, -12.053], [-7.712, -4.822, -11.853], [-7.761, -2.661, -10.408], [-6.256, 0.015, -10.362], [-3.125, 0.039, -10.329], [-1.637, 2.703, -10.323], [-4.661, 2.66, -10.334], [-10.79, -2.737, -10.273], [-6.147, -5.443, -10.194], [-4.676, -2.631, -10.199], [-1.538, 0.889, -9.726], [-7.764, -4.505, -9.709], [-3.094, -1.764, -9.689], [-4.676, 0.884, -9.678], [-6.233, -1.768, -9.656], [-3.139, 3.559, -9.625], [-9.281, -1.824, -9.604], [-4.663, -4.44, -9.626], [-7.766, -4.487, -7.794], [-1.544, 0.894, -7.797], [-4.669, 0.895, -7.783], [-6.229, -1.782, -7.767], [-3.098, -1.779, -7.772], [-3.114, 3.573, -7.75], [-9.305, -1.811, -7.734], [-4.66, -4.468, -7.736], [-9.311, -5.388, -7.181], [-3.101, 0.012, -7.186], [-4.657, -2.667, -7.174], [-0.005, -0.005, -7.168], [-6.215, -5.38, -7.17], [-4.67, 2.685, -7.167], [-7.755, -2.709, -7.156], [-6.216, 0.006, -7.161], [-7.762, -2.698, -5.267], [-6.213, 0.002, -5.27], [-4.665, 2.687, -5.273], [-6.215, -5.379, -5.271], [-4.658, -2.68, -5.274], [-3.104, 0.004, -5.281], [-9.314, -5.383, -5.279], [-0.005, -0.002, -5.272], [-9.319, -1.796, -4.681], [-4.661, -4.477, -4.68], [-3.107, -1.788, -4.677], [-7.766, -4.488, -4.673], [-6.213, -1.792, -4.675], [-4.659, 0.895, -4.677], [-3.107, 3.581, -4.683], [-1.554, 0.896, -4.677], [-9.318, -1.793, -2.781], [-4.659, -4.483, -2.781], [-3.106, -1.793, -2.781], [-7.765, -4.483, -2.781], [-6.212, -1.793, -2.781], [-4.659, 0.897, -2.781], [-3.106, 3.586, -2.781], [-1.553, 0.897, -2.781], [-7.765, -2.69, -2.193], [-6.212, 0.0, -2.193], [-4.659, 2.69, -2.193], [-6.212, -5.38, -2.193], [-4.659, -2.69, -2.193], [-3.106, 0.0, -2.193], [-9.318, -5.38, -2.193], [0.0, 0.0, -2.193], [-7.765, -2.69, -0.294], [-6.212, 0.0, -0.294], [-4.659, 2.69, -0.294], [-6.212, -5.38, -0.294], [-4.659, -2.69, -0.294], [-3.106, 0.0, -0.294], [-9.318, -5.38, -0.294], [0.0, 0.0, -0.294], [-9.318, -1.793, 0.294], [-4.659, -4.483, 0.294], [-3.106, -1.793, 0.294], [-7.765, -4.483, 0.294], [-6.212, -1.793, 0.294], [-4.659, 0.897, 0.294], [-3.106, 3.586, 0.294], [-1.553, 0.897, 0.294], [-9.318, -1.793, 2.193], [-4.659, -4.483, 2.193], [-3.106, -1.793, 2.193], [-7.765, -4.483, 2.193], [-6.212, -1.793, 2.193], [-4.659, 0.897, 2.193], [-3.106, 3.586, 2.193], [-1.553, 0.897, 2.193], [-7.765, -2.69, 2.781], [-6.212, 0.0, 2.781], [-4.659, 2.69, 2.781], [-6.212, -5.38, 2.781], [-4.659, -2.69, 2.781], [-3.106, 0.0, 2.781], [-9.318, -5.38, 2.781], [0.0, 0.0, 2.781], [-7.763, -2.685, 4.681], [-6.207, -0.003, 4.684], [-4.656, 2.684, 4.676], [-6.21, -5.376, 4.676], [-4.654, -2.692, 4.683], [-3.102, -0.005, 4.681], [-9.32, -5.379, 4.679], [-0.003, 0.003, 4.675], [-9.325, -1.789, 5.264], [-4.655, -4.485, 5.273], [-3.096, -1.8, 5.281], [-7.767, -4.482, 5.26], [-6.205, -1.797, 5.277], [-4.651, 0.894, 5.28], [-3.113, 3.59, 5.269], [-1.556, 0.896, 5.278], [-9.33, -1.777, 7.157], [-7.768, -4.472, 7.151], [-1.567, 0.896, 7.177], [-3.118, 3.596, 7.16], [-6.196, -1.799, 7.184], [-4.65, -4.482, 7.175], [-4.644, 0.885, 7.181], [-3.09, -1.814, 7.185], [-7.781, -2.678, 7.72], [-1.566, 2.704, 7.732], [-3.115, 5.385, 7.765], [-6.218, -5.364, 7.746], [-6.198, 0.002, 7.753], [-3.1, -0.026, 7.786], [-4.635, 2.674, 7.803], [-4.636, -2.696, 7.774], [-7.821, -2.67, 9.605], [-1.58, 2.747, 9.604], [-10.897, -2.631, 9.663], [-6.234, -5.33, 9.65], [-6.198, -0.029, 9.648], [-3.084, -0.067, 9.695], [-4.611, 2.641, 9.722], [-4.614, -2.705, 9.694], [-7.804, -4.453, 10.192], [-6.217, -1.836, 10.127], [-9.348, -1.739, 10.223], [-4.643, -4.505, 10.218], [-1.594, 0.952, 10.219], [-3.048, -1.849, 10.326], [-4.635, 0.826, 10.324], [-3.109, 3.635, 10.344], [-2.083, 1.488, 12.11], [-8.111, -4.308, 12.184], [-0.169, -1.103, 12.366], [-6.521, -2.027, 12.064], [-4.768, 0.293, 12.314], [-6.109, -6.997, 12.24], [-4.443, -4.646, 12.197], [-2.736, -2.117, 12.376], [-8.061, -6.379, 13.601], [-6.291, -4.395, 13.603], [-2.191, -0.13, 13.65], [-4.696, -2.454, 13.423], [-2.043, 3.402, 14.179], [-3.914, 1.806, 13.882], [-8.069, -2.751, 14.191], [-6.364, -0.81, 14.082], [-7.185, -7.907, 15.226], [-5.252, -5.89, 15.249], [-1.369, -1.739, 15.442], [-3.204, -3.888, 14.813], [-4.087, -0.715, 15.133], [-5.963, -2.772, 15.599], [-7.869, -4.808, 15.63], [-2.179, 1.404, 15.697], [-4.462, 1.35, 16.45], [-6.216, -0.534, 16.606], [-8.164, -2.564, 16.729], [-2.134, 3.662, 16.899], [-3.259, -2.472, 16.951], [-4.997, -4.332, 17.187], [-6.875, -6.3, 17.298], [-0.866, -0.066, 17.284], [-3.176, -0.216, 17.996], [-5.221, -2.074, 18.393], [-7.155, -4.09, 18.419], [-1.284, 1.94, 18.653], [-5.922, 0.974, 18.513], [-7.898, -0.998, 18.521], [-9.914, -2.899, 19.017], [-4.013, 2.968, 18.383], [-3.128, -2.219, 19.66], [-4.96, -4.086, 19.828], [-6.73, -6.013, 19.942], [-1.388, -0.427, 19.77]]}}], "notes_on_the_results": {"notes": ["in 1 of its 4 cells the two crystals have mixed, so the interface isn't abrupt: the barrier there is that of the mixed layer found, and not of the contact's own crystal and face, and the interface energy includes the heat of that reaction, as far as this thin cell and short search let it go"]}, "run_times": ["structure search with the learned potential PET-MAD, 8 runs (156 to 225 atoms): 536 to 1,399 s each on 16 vCPUs (AMD EPYC, Intel Xeon).", "r²SCAN relaxation in our DFT code, 4 runs (208 to 225 atoms): 403 to 798 s each on 16 vCPUs (AMD EPYC, Intel Xeon).", "r²SCAN single point in our DFT code (225 atoms): 2,923 s on 16 vCPUs (AMD EPYC).", "r²SCAN single point in our DFT code, 3 runs (208 to 215 atoms): 269 to 298 s each on 16 vCPUs (AMD EPYC)."]}